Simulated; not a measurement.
{"formula": "Ca5Sb2", "space_group": "C2/c", "property": "electric field gradients and quadrupole couplings", "method": {"name": "r²SCAN+rVV10", "program": "dft", "known_error": "In our tests on 74 crystals, none a known magnet or with a U, 83 quadrupole couplings lay typically 10% from the measured ones, but small ones can be far off, and in four salts with nearly degenerate d orbitals Fe's Mössbauer splittings were mostly 1.6 to 3 times too large."}, "notes": ["The gradients are for atoms at rest. Vzz is the tensor's principal value of largest size. A coupling is the size of eQVzz/h, for the isotope's tabulated quadrupole moment Q (Stone, IAEA, INDC(NDS)-0833, 2021). A site's number counts its element's sites in the structure's order.", "Spin–orbit coupling is left out, which can move the gradients at and beside Sb. In our tests it moved some heavy elements' by next to nothing, and Bi's in Bi₂Se₃ by over half.", "The gradients are those of the magnetic state, whose order, uneven filling of the orbitals or slight distortion can give a site a gradient or an asymmetry that the structure's symmetry forbids. Where it makes a site's atoms differ, the largest is given. An NQR line leaves out the hyperfine field of that order, which would split it."], "caution": "Some of these results are doubtful; see the notes after them.", "values": {"sites": {"Ca1": {"Vzz_1e21_V_per_m2": -1.7, "asymmetry": 0.47, "isotope": "43Ca", "quadrupole_coupling_size_MHz": 1.67, "highest_NQR_line_MHz": 0.35}, "Ca2": {"Vzz_1e21_V_per_m2": -1.83, "asymmetry": 0.47, "isotope": "43Ca", "quadrupole_coupling_size_MHz": 1.8, "highest_NQR_line_MHz": 0.377}, "Ca3": {"Vzz_1e21_V_per_m2": 0.8, "asymmetry": 0.84, "isotope": "43Ca", "quadrupole_coupling_size_MHz": 0.793, "highest_NQR_line_MHz": 0.157}, "Sb": {"Vzz_1e21_V_per_m2": 6.74, "asymmetry": 0.72, "Vzz_axis": "at 84° to its shortest bond (to Ca)", "isotope": "121Sb", "quadrupole_coupling_size_MHz": 88.5, "highest_NQR_line_MHz": 24.5}}}, "structure": {"cell": {"a": 16.762, "b": 6.779, "c": 8.345, "beta": 96.94}, "sites": [["Ca", "4e", 0, 0.113, 0.25], ["Ca", "8f", 0.0923, 0.3731, 0.9249], ["Ca", "8f", 0.2231, 0.0753, 0.3208], ["Sb", "8f", 0.1043, 0.1917, 0.5805]], "relaxed_in": "r²SCAN+rVV10", "starting_structure": "a guess, made by putting other elements into a known structure and scaling its cell"}, "ground_state": {"method": "r²SCAN+rVV10", "program": "dft", "energy_above_hull_meV_per_atom": 85, "magnetic_order": "ferromagnetic", "kind_of_order_is_decided_in_this_method": false}, "notes_on_the_results": {"notes": ["By Löwdin's projections, Sb's p orbital along the axis of Vzz holds 1.39 electrons, and the two across it 1.43 each on average. These counts move charge from anions to cations, so they compare only between sites with like neighbours, and to about 0.03 electron. In our tests an imbalance of under 0.2 electron followed the gradient poorly.", "At Ca1, Ca2 and Ca3, a coarser mesh of k-points may change the gradient by up to a quarter, or by 0.04 × 10²¹ V/m² where it is small.", "Where the asymmetry is near 1, Vzz's sign and axis say little.", "The remaining notes are on the crystal's structure and ground state.", "The magnetic order is undecided, since a rougher run with opposed spins, which are slight within the atomic spheres, ended near or below parallel spins and wasn't followed up. DFT often gives a metal weak moments that the real one lacks, so this one's may not be real."]}, "run_times": {"this_property": ["r²SCAN+rVV10 single point with electric field gradients, 2 runs (14 atoms, spin-polarised): 78 s (216 k-points) and 2.3 min (480 k-points) on 16 vCPUs (AMD EPYC).", "r²SCAN+rVV10 single point (14 atoms, 216 k-points, spin-polarised): 1.8 min on 16 vCPUs (Intel Xeon).", "Together these used 87 vCPU-minutes."]}}